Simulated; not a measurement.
{"formula": "LaMgCo2Ge2", "space_group": "P4mm", "property": "magnetocrystalline anisotropy and orbital moments", "method": {"name": "r²SCAN with spin–orbit coupling, in the projected form, by second variation, summed by tetrahedra, without the spins' canting", "program": "dft", "known_error": "On 20 ferromagnetic metals in our tests, given their measured structures and orders, it had the measured easy direction for 16 and the anisotropy constant within a factor of two for 10, but another order can reverse its sign. r²SCAN has no unique form for spins that can tilt. On 60 random magnets with small cells, in the DFT code but with smearing, older PAW data and coarser k-meshes, the spin–orbit part in its multicollinear form, which we trust less, differed from the projected form's by a median of 21%, and had the other sign for 6."}, "notes": ["These values belong to the calculated collinear order, which may well not be the real one, and another order would have others.", "The anisotropy is for 0 K, and includes the dipolar energy. We haven't tested the orbital moments against measurements.", "The remaining notes are on the crystal's structure and ground state.", "r²SCAN puts the magnetic metals Cr, Fe and Co too low in energy beside many of their compounds, so one that has been made can seem unstable, most of all where that element is among its competing phases.", "r²SCAN can give a metal moments that are too large, or that the real one lacks, and can choose the wrong order."], "structure": {"cell": {"a": 4.171, "c": 6.401}, "sites": [["La", "1a", 0, 0, 0], ["Mg", "1b", 0.5, 0.5, 0.3741], ["Co", "2c", 0.5, 0, 0.651], ["Ge", "1a", 0, 0, 0.4817], ["Ge", "1b", 0.5, 0.5, 0.8409]], "relaxed_in": "r²SCAN", "starting_structure": "a calculated one from the Open Quantum Materials Database"}, "values": {"anisotropy_constant_MJ_per_m3": -0.069, "anisotropy_energy_meV_per_magnetic_atom": -0.024, "easy_plane_at_right_angles_to": "c", "direction_is_clear_of_the_k_point_error": true, "field_that_turns_it_out_of_the_plane_T": 0.87, "spin_magnetisation_T": 0.2, "orbital_moments_μB": {"spins along c": {"La": 0.002, "Co": 0.034}, "spins along a": {"La": -0.005, "Co": 0.044}}}, "ground_state": {"method": "r²SCAN", "program": "dft", "energy_above_hull_meV_per_atom": 100, "magnetic_order": "ferromagnetic"}, "notes_on_the_results": {"notes": ["Spin–orbit coupling is added to the collinear state by second variation. In r²SCAN the spin moments within atomic spheres are Co 1.05 μB.", "The spins lie in the plane at right angles to c. Along c they cost 0.0240 meV per magnetic atom more, so K = −0.069 MJ/m³, to within about 0.019 from the k-points and how they are summed.", "In meV per magnetic atom, the energy along a less that along c is made of −0.0306 from spin–orbit coupling in second variation with smearing, +0.0134 from removing the smearing and −0.0067 from the dipolar fields between the atoms (without a sample's shape). Half the change in each element's spin–orbit energy is La −0.0342, Mg −0.0006, Co −0.0064, Ge +0.0125. That splits what two elements cause together equally between them, and would add up to the first part if second order were exact.", "Orbital moments are means over a site's atoms, projected on orthogonalised (Löwdin) atomic orbitals, in second variation, and positive where parallel to the atom's spin.", "As a magnet it has no easy axis, and so no magnetic hardness.", "The dipolar part is summed over the spin density of the run without spin–orbit coupling. It leaves out each atom's field on itself, taking an atom to be all the points that lie nearest to it. With touching spheres as the atoms, it would be −0.0061 meV per magnetic atom, in place of −0.0067.", "In its projected form, r²SCAN sees the spin density only along the direction that is being tested, so a tilt of the spins away from that direction has no exchange field. Symmetry lets the spins cant when they lie along some of these directions. The projected form leaves out the energy of that canting, which can exceed the whole anisotropy, and reverse its sign.", "The finest k-mesh has 11,664 points. The directions' energies are summed on it by tetrahedra, which have no smearing but converge more slowly with the k-mesh. The density, the spin and orbital moments and the elements' shares have a Gaussian smearing of 0.1 eV. The PAW data and the cutoff, of 561 eV, are the defaults of the DFT code."]}, "run_times": {"this_property": ["r²SCAN single point (6 atoms, 432 k-points, spin-polarised): 47 s on 4 vCPUs (Intel Xeon).", "NumPy and SciPy, dipolar sum over the spin density: 6 s on 4 vCPUs (Intel Xeon).", "r²SCAN single point with force-theorem magnetic anisotropy, continued from the converged state, 2 runs (6 atoms, 432 k-points, spin-polarised): 5.6 min (3,456-point k-mesh for the non-self-consistent bands) and 13 min (11,664-point k-mesh for the non-self-consistent bands) on 4 vCPUs (Intel Xeon).", "Together these used 79 vCPU-minutes."]}}